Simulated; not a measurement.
{"formula": "Se2S", "space_group": "C2", "property": "Raman spectrum", "method": {"name": "harmonic modes at Γ, from force constants by displacements in r²SCAN+rVV10, and Born charges and Raman tensors by perturbation theory in r²SCAN, with Placzek's formula for a powder's areas at 532 nm and 300 K, off resonance", "program": "The DFT code, with our own scripts for the modes, their symmetries and their areas", "known_error": "In our tests on 40 insulators, half of 110 measured Raman lines were met within 1.4%, and nine in ten within 7%; the line of largest area was the one that is measured strongest in 8 of 10 crystals (whose spectra we took from memory), and no efficiency was set against a measured one."}, "notes": ["Strongest means of largest area. Widths aren't calculated, and a narrow line may stand taller.", "Only a few kinds of bond are examined in naming a mode's motion, so it may also stretch others.", "Polar modes are given at their transverse frequencies, with only the Raman area that is scattered within about 15 cm⁻¹ of those. Their longitudinal and oblique waves scatter at other frequencies, and are left out of the lines, the total and the shares.", "The remaining notes are on the crystal's structure and ground state.", "The gap in r²SCAN+rVV10 is typically 20 to 30% too narrow, by our tests."], "caution": "Some of these results are doubtful; see the notes after them.", "values": {"lines_allowed_by_symmetry": 6, "strongest_line_cm-1": 331, "strongest_line_percent_of_area": 29, "strongest_line_efficiency_1e-9_per_cm_per_sr": 7900, "total_efficiency_1e-9_per_cm_per_sr": 27000, "lines": [{"frequency_cm-1": 113, "symmetry": "B", "area_percent_of_strongest": 15, "kinetic_energy_and_motion": "Se 86%"}, {"frequency_cm-1": 164, "symmetry": "A", "area_percent_of_strongest": 41, "kinetic_energy_and_motion": "Se 88%"}, {"frequency_cm-1": 189, "symmetry": "B", "area_percent_of_strongest": 26, "kinetic_energy_and_motion": "S 72%, Se 28%"}, {"frequency_cm-1": 230, "symmetry": "A", "area_percent_of_strongest": 81, "kinetic_energy_and_motion": "Se 100%; stretches Se–Se"}, {"frequency_cm-1": 329, "symmetry": "B", "area_percent_of_strongest": 77, "kinetic_energy_and_motion": "S 81%, Se 19%; stretches Se–S"}, {"frequency_cm-1": 331, "symmetry": "A", "area_percent_of_strongest": 100, "kinetic_energy_and_motion": "S 71%, Se 29%; stretches Se–S"}], "optical_modes_by_where_symmetry_allows_them": {"Raman and infrared": "3A + 3B"}, "mean_electronic_permittivity": 8.18}, "structure": {"cell": {"a": 7.288, "b": 4.448, "c": 4.824, "beta": 90.69}, "sites": [["Se", "4c", 0.1148, 0, 0.3256], ["S", "2a", 0, 0.6933, 0]], "relaxed_in": "r²SCAN+rVV10", "starting_structure": "a calculated one from the Alexandria database"}, "ground_state": {"method": "r²SCAN+rVV10", "program": "dft", "energy_above_hull_meV_per_atom": 35, "magnetic_order": "none"}, "notes_on_the_results": {"notes": ["The line at 230 cm⁻¹ is 81% as strong as the strongest, so a small error could make them change places.", "A spectrum might not resolve the strongest and the line at 328.6 cm⁻¹. As one line, they would have an efficiency of 14032 × 10⁻⁹ per cm and steradian, but only vibrations that symmetry makes equal count as one line here.", "In the vibration at 331 cm⁻¹, with the largest move of an atom taken as 0.1 Å, the first-order changes of length include +0.09 Å for Se–S (2.24 Å long).", "With a least direct gap of only 1.63 eV in r²SCAN+rVV10, the Raman strengths are rough, and in our test a gap of 1.2 eV gave ZnO the wrong strongest line. They grow fast as a gap narrows, so any error in the gap shows in them, and a laser of 2.33 eV that is near the real gap, or above it, gives other strengths, by resonance.", "A separate calculation of its harmonic spectrum, by frozen waves, found no imaginary mode at its own wavevectors."]}, "run_times": {"this_property": ["r²SCAN+rVV10 finite-difference Γ-point phonons with their ground state (3 atoms, 180 k-points): 21 s on 16 vCPUs (AMD EPYC).", "r²SCAN DFPT permittivity and Born charges with their ground state (3 atoms, 180 k-points, further k-points of its own for the field's response): 40 s on 4 vCPUs (AMD EPYC).", "r²SCAN DFPT Raman tensors and χ⁽²⁾ with their ground state (3 atoms, 180 k-points, 900-point k-mesh for the density and further k-points of its own for the field's response): 88 s on 16 vCPUs (Intel Xeon).", "Together these used 32 vCPU-minutes."]}}